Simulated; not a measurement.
{"formula": "In2Sn2Se5", "space_group": "C2/m", "property": "lattice thermal conductivity", "of": {"temperature_K": 600}, "method": {"name": "the phonons' Boltzmann equation with three-phonon, four-phonon and isotope scattering but none by electrons, and wave-like tunnelling between branches, on forces from r²SCAN+rVV10", "program": "The DFT code, phono3py 4.13 and FourPhonon 1.3, with our own scripts for the force constants", "known_error": "In our tests near 300 K, some in PBEsol, crystals that were too anharmonic for this method or had imaginary modes came out at 0.3 to 4 times the measured value."}, "notes": ["The crystal is taken as perfectly ordered, and any mixing of its elements on one kind of site, as in a solid solution, would usually lower the conductivity, and greatly if their masses differ widely.", "An element's sites are numbered in the order in which the structure lists them.", "The supercells' electrons are smeared by 0.2 eV, which weakens any anomaly that comes from the Fermi surface.", "Wavevectors q are in the reciprocal axes of the conventional cell.", "The values leave out spin–orbit coupling."], "caution": "Some of these results are doubtful; see the notes after them.", "values": {"conductivity_W_per_m_K": null}, "structure": {"cell": {"a": 18.473, "b": 4.16, "c": 6.776, "beta": 95.72}, "sites": [["In", "4i", 0.1352, 0, 0.8909], ["Sn", "4i", 0.4403, 0, 0.6651], ["Se", "2a", 0, 0, 0], ["Se", "4i", 0.1454, 0, 0.5214], ["Se", "4i", 0.3218, 0, 0.8949]], "relaxed_in": "r²SCAN+rVV10", "starting_structure": "a calculated one from the Alexandria database"}, "ground_state": {"method": "r²SCAN+rVV10", "program": "dft", "energy_above_hull_meV_per_atom": 63, "magnetic_order": "none"}, "notes_on_the_results": {"notes": ["The conductivity isn't settled, since in displacements as large as thermal motion's at 600 K the cubic forces are 30.8% of the harmonic ones, and we trust force constants of the lattice at rest only up to 30%. The fitted force constants give no imaginary phonon.", "Its phonons' widths are on average 38.6% of their frequencies, counting none as over 100%, where we trust this perturbation theory only up to 8%. Without four-phonon scattering, whose calculated rates are unsure once they are so high, the mean width would be 18.8%. Much of the heat would pass by tunnelling between modes, which this method overestimates in a crystal of weakly bound layers, chains or molecules. The solution itself came to 0.32 W/(m K), as a mean over directions. That and the figures below may be far off, and count as no values. In our tests, crystals that were too anharmonic mostly came out at 0.4 to 0.9 times their measured conductivities, but CuI at 4 times. The force constants were fitted to the forces in 158 randomly displaced supercells, without the long-range forces of Born charges, which need a gap.", "By direction, the solution came to 0.24 W/(m K) along a, 0.38 along b and 0.33 along c, and its principal values are 0.23, 0.34 and 0.38. The lowest lies 9° from the normal to b and c. The lowest isn't settled, since much of it is tunnelling between modes, which this method overestimates across weakly bound layers or chains.", "In r²SCAN+rVV10 the crystal has no gap, or one of under 0.1 eV. Heat that electrons carry, which is most of a good metal's, is left out, and so is their scattering of phonons. In our test, InAs, InSb and black phosphorus, whose calculated gaps are under 0.1 eV, came within 13% of their measured conductivities. Cu, TiC and θ-TaN came within 15% of the lattice's part in published calculations that have that scattering, but W was 4 times as high. Al was about 2 to 3.5 times as high as published even without it. TiN, HfN, TaC and NbC, which were checked for their high values, were 4 to 9 times as high as published lattice parts.", "The heat capacity is 1.43 MJ/(m³ K). In displacements as large as classical thermal motion's, the cubic forces are 31% of the harmonic ones. The strongest bonds set that figure, which says little of a loosely held atom. Over all the modes, most of which carry little heat, the phonons' widths are on average 38.6% of their frequencies, and would be 18.8% without four-phonon scattering. Four-phonon collisions make 37% of the scattering of those that carry the heat.", "Half of the heat is carried by phonons below 27 cm⁻¹, and nine tenths below 169, in a spectrum that reaches 244 and whose widest gap runs from 211 to 227. Half is carried by free paths of over 1.6 nm, in modes that hold 0.86% of the heat capacity. Half is carried by phonons that are faster than 1.4 km/s, and half by those that live longer than 1.1 ps. These medians follow whichever modes still carry the heat, so more scattering can raise them.", "By frequency, in steps of 20 cm⁻¹ from zero, the shares of the heat are 38, 23, 11, 7, 3, 1, 3, 3, 3 and 4%, with 4% above 200. By branch, counted from the lowest at each wavevector, the first 6 carry 17, 23, 20, 3, 2 and 3%, and the other 21 together 32%.", "These are the 8 modes with the largest shares of the heat on this mesh of 1,122 wavevectors, each with its number of equivalent wavevectors, its frequency, speed and lifetime, and their joint share: branch 3 at q = (0, 1/17, 0), ×2, 15 cm⁻¹, 3.2 km/s, 8.3 ps, 4.2%; branch 2 at q = (0, 0, 1/11), ×2, 8 cm⁻¹, 1.7 km/s, 21 ps, 2.8%; branch 1 at q = (0, 1/17, 0), ×2, 7 cm⁻¹, 1.5 km/s, 24 ps, 2.7%; branch 2 at q = (0, 1/17, 0), ×2, 8 cm⁻¹, 1.8 km/s, 15 ps, 2.3%; branch 1 at q = (0, 0, 1/11), ×2, 7 cm⁻¹, 1.6 km/s, 17 ps, 2.1%; branch 1 at q = (1/3, 0, 0), ×2, 8 cm⁻¹, 1.3 km/s, 18 ps, 2.0%; branch 3 at q = (1/3, 1/17, 0), ×4, 20 cm⁻¹, 2.6 km/s, 2.6 ps, 1.8%; branch 3 at q = (0, 1/17, 1/11), ×4, 22 cm⁻¹, 3.0 km/s, 1.9 ps, 1.6%. The modes nearest Γ also stand for the longer waves that the mesh misses, so their shares, and those of the lowest frequencies, depend on the mesh. The four-phonon rates are sampled at random, so the lifetime and share of a mode that is scattered mostly that way can be far off.", "It would be 27% higher without four-phonon scattering, the same with one isotope of each element, and the same by relaxation times, which treat every collision as resisting the flow. Tunnelling between modes gives 70% of it, or 0.22 W/(m K), which is left out of the shares of the heat above. Our own correction for the longest sound waves, which phono3py's mesh samples poorly, gives 4% of the conductivity. In grains of 100 nm, whose walls scatter every phonon, it is 0.31 W/(m K), or 97% as much. That includes 0.22 W/(m K) of tunnelling, which was calculated again with the walls' scattering added to the modes' widths. Of the heat in those grains, tunnelling aside, half is carried below 31 cm⁻¹ and nine tenths below 173, and the lowest three branches carry 56%. Tunnelling isn't calculated again for the mean values without four-phonon scattering and with one isotope of each element, but is held at 0.22 W/(m K).", "By the fitted force constants, the lowest optical mode at Γ is 33 cm⁻¹, moving the atoms mostly along b, with 53% of its kinetic energy on Sn, 31% on Se (21% on Se2 and 10% on Se3) and 16% on In; and the lowest mode of the waves that double the cell, at q = (0, 0, 1/2), is 14 cm⁻¹, with 45% of its kinetic energy on Se (20% on Se1 and 17% on Se2), 38% on In and 17% on Sn. Under 40 cm⁻¹ the fit can be off by tens of cm⁻¹, and can hide a weak instability. A mode can be low because its atoms are heavy, so these shares needn't show which atom is held most loosely.", "At 600 K its phonons are strongly damped. Heat then also shifts their frequencies, which is left out, and can change the value by a third or more.", "Its harmonic spectrum, by frozen waves, leaves it unsettled whether any mode is imaginary.", "The remaining notes are on the crystal's structure and ground state.", "In r²SCAN+rVV10, a gap as narrow as this crystal's is often half the real one, or less."]}, "run_times": {"this_property": ["Drawing of randomly displaced supercells: 2 s on 4 vCPUs (AMD EPYC).", "r²SCAN+rVV10 single point, 162 runs: from 11 s (27 atoms, 24 k-points) to 2.3 min (45 atoms, 24 k-points) on 16 vCPUs, summing to 96 min.", "phono3py and FourPhonon, phonon Boltzmann transport with three-phonon scattering and randomly sampled four-phonon processes, after a fit of force constants to given forces (9 atoms, 1,122 three-phonon q-points): 5.3 min on 16 vCPUs (AMD EPYC).", "Together these used 27 vCPU-hours."]}}